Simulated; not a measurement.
{"formula": "Nb5Mo4Mn", "space_group": "P4/mmm", "property": "plasma frequency and Fermi velocity", "method": {"name": "r²SCAN", "program": "The DFT code and BoltzTraP2 26.3.1", "known_error": "In our tests on 28 metals, its plasma frequencies missed the measured ones by 13% in the median and were mostly too high, most of all in the magnets Fe and FeSn, at 1.7 and 2.6 times the measured."}, "notes": ["BoltzTraP2 interpolated the bands from 3024 irreducible k-points. The sums over the Fermi surface are at 300 K, without spin–orbit coupling. The plasma frequency is Drude's, unscreened. All electrons are taken to have one mean free path λ, which isn't calculated. Correlations that make electrons heavier are left out.", "These are the figures of the magnetic order that is given, and can change much with that order.", "The remaining notes are on the crystal's structure and ground state.", "r²SCAN can give a metal moments that are too large, or that the real one lacks, and can choose the wrong order."], "values": {"plasma_frequency_eV": 5.34, "rms_fermi_velocity_1e5_m_per_s": 5.29, "resistivity_times_mean_free_path_1e-16_ohm_m2": 10.1, "lowest_plasma_frequency_eV": 3.14, "highest_plasma_frequency_eV": 6.15, "resistivity_times_mean_free_path_along_best_axis_1e-16_ohm_m2": 7.77, "resistivity_times_mean_free_path_along_worst_axis_1e-16_ohm_m2": 25.9}, "structure": {"cell": {"a": 3.212, "c": 15.95}, "sites": [["Nb", "1a", 0, 0, 0], ["Nb", "2g", 0, 0, 0.202], ["Nb", "2g", 0, 0, 0.4016], ["Mo", "2h", 0.5, 0.5, 0.1008], ["Mo", "2h", 0.5, 0.5, 0.3036], ["Mn", "1d", 0.5, 0.5, 0.5]], "relaxed_in": "r²SCAN", "starting_structure": "a calculated one from the Alexandria database"}, "ground_state": {"method": "r²SCAN", "program": "dft", "energy_above_hull_meV_per_atom": 32, "magnetic_order": "antiferromagnetic"}, "notes_on_the_results": {"notes": ["The plasma frequency is 6.15 eV in the ab plane and 3.14 along c, with a root mean square of 5.34. On their own k-mesh, these sums have 0.64 states per eV and atom at the Fermi level.", "The resistivity times λ is 7.77 × 10⁻¹⁶ Ω m² in the ab plane and 25.9 along c, with a harmonic mean of 10.1."]}, "run_times": {"this_property": ["r²SCAN single point with band energies, 23 runs (20 atoms, 256 k-points, spin-polarised): from 43 s (bands at 36 k-points) to 2.3 min (bands at 320 k-points) on 16 vCPUs (AMD EPYC), summing to 34 min.", "BoltzTraP2, band interpolation and Boltzmann transport, 6 runs (20 atoms, 54 bands): from 5 s (36 irreducible k-points) to 2.1 min (3,024 irreducible k-points) on 4 vCPUs (AMD EPYC), summing to 3.0 min.", "Together these used 9.3 vCPU-hours."]}}